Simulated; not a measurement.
{"formula": "TaIrCu", "space_group": "Imm2", "property": "Bader charges", "method": {"name": "r²SCAN, with Bader's analysis of the density", "program": "our DFT code", "known_error": "In our tests on over 100 crystals, our DFT code's and VASP's mean charges of an element differed by 0.01 e in the median, and by about 0.3 e at most, in perchlorates, where our DFT code's match a calculation with all the electrons."}, "notes": ["A Bader charge is not an oxidation state: in a salt it's usually smaller, and in an alloy it also counts how the atoms share the space.", "Our own script averages the atoms' charges, and gives any maximum of the density on a bond between two like atoms of a non-metal or metalloid to those atoms.", "Electrons between the atoms, as in an electride, count as an atom's unless the density has a maximum there.", "The values leave out spin–orbit coupling."], "values": {"mean_charges_e": {"Ta": 1.36, "Ir": -1.21, "Cu": -0.15}, "mean_basin_volumes_Å3": {"Ta": 12.9, "Ir": 18.9, "Cu": 11.8}}, "structure": {"cell": {"a": 2.856, "b": 3.737, "c": 8.172}, "sites": [["Ta", "2a", 0, 0, 0], ["Ir", "2a", 0, 0, 0.3317], ["Cu", "2a", 0, 0, 0.6701]], "relaxed_in": "r²SCAN", "starting_structure": "a calculated one from the Alexandria database"}, "ground_state": {"method": "r²SCAN", "program": "our DFT code", "energy_above_hull_meV_per_atom": 46, "magnetic_order": "none"}, "run_times": {"this_property": ["Our DFT code, r²SCAN single point with Bader charges (3 atoms, 4,608 k-points): 41 s on 4 vCPUs (AMD EPYC)."]}}